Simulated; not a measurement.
{"formula": "Ca5Pt2", "space_group": "C2/c", "property": "surface energy and work function", "of": {"face": "(1 1 0)", "termination": "Ca, with Pt at 0.97 Å beneath it as cut"}, "method": {"name": "r²SCAN on a slab", "program": "dft", "known_error": "In our r²SCAN tests, work functions were 0.2 eV too low on average and up to 0.7 (37 faces of 16 crystals), and five elements' mean surface energies within 21% of measurement; compounds' are untested."}, "notes": ["The surface stress is rough: in our test on one face of a metal, it went from 0.8 to 1.9 N/m with the mesh and the thickness.", "The cut breaks 10.6 Ca–Ca (3.58 to 3.71 Å) and 9.1 Ca–Pt (2.91 to 3.10 Å) bonds per nm², for the two new faces together.", "The slab is bare and stoichiometric. A learned potential (PET-OMat) chose its cut and starting positions, from which r²SCAN relaxed it, with its middle held. A reconstruction may have been missed, and no other thickness was tried.", "The values leave out spin–orbit coupling."], "structure": {"cell": {"a": 16.141, "b": 6.672, "c": 7.614, "beta": 97.49}, "sites": [["Ca", "4e", 0, 0.0713, 0.25], ["Ca", "8f", 0.0891, 0.3935, 0.9173], ["Ca", "8f", 0.2169, 0.078, 0.3223], ["Pt", "8f", 0.111, 0.2142, 0.5838]], "relaxed_in": "r²SCAN", "starting_structure": "a calculated one from the Materials Project", "slab": {"atoms": 28, "thickness_A": 12.3, "surface_cell": {"a": 7.61, "b": 8.73, "gamma": 96.9}}}, "values": {"surface_energy_J_per_m2": 0.77, "work_function_eV": 2.78, "tensile_surface_stress_averaged_over_directions_N_per_m": 0.4, "outer_atoms_move_out_from_slab_middle_A": {"Ca": -0.29}}, "ground_state": {"method": "r²SCAN", "program": "dft", "energy_above_hull_meV_per_atom": 0, "magnetic_order": "none"}, "run_times": {"this_property": ["The learned potential PET-OMat, first guess at the structure, which DFT may not use (14 atoms): 13 s on 4 vCPUs (AMD EPYC).", "The learned potential PET-OMat, screening and relaxations of candidate slabs, 3 runs (at most 112 atoms): from 46 s (1 face) to 4.5 min (15 faces) on 16 vCPUs, summing to 6.7 min.", "r²SCAN relaxation in a fixed cell, 5 runs (cell with vacuum): from 36 s (28 atoms, 30 k-points, 3 steps) to 5.0 min (56 atoms, 15 k-points, 5 steps) on 16 vCPUs (AMD EPYC), summing to 14 min.", "r²SCAN single point, 9 runs: from 43 s (14 atoms, 648 k-points) to 5.7 min (56 atoms, 35 k-points, cell with vacuum) on 16 vCPUs (AMD EPYC), summing to 23 min.", "Together these used 12 vCPU-hours.", "These runs were for 5 cuts of its faces together."]}}